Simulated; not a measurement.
{"formula": "BiAuO2", "space_group": "P6_3/mmc", "property": "relaxed structure and formation energy", "method": {"name": "r²SCAN", "program": "dft", "known_error": "On oxides and halides in our tests, it missed measured formation enthalpies by 0.07 eV per atom and volumes by 1% on average. Its competing phases and elements may have used any of our builds. Put on one zero, their energies agreed within 0.13 meV per atom in nine of ten, but about one magnetic run in fifty ended in another state."}, "notes": ["A learned potential took the relaxation's first steps, and DFT finished it. No distortion of lower symmetry was looked for, except any that an order of spins or orbitals brings, so the crystal may be unstable against one.", "The values with spin–orbit coupling rest on a further run, with no atom moved. All the others leave it out. In our tests on four compounds of Pb, formation energies lay 0.12 eV per atom below measured enthalpies on average without the coupling, and 0.03 below with it.", "The hull is built from a list of measured and predicted phases of these elements, in the same method. Most of those were relaxed by a learned potential and then loosely by DFT, which in a few left the potential's cell as it was.", "In our tests the cohesive energies of 22 transition metals missed by 0.4 eV per atom on average, and a compound carries its elements' errors in proportion.", "Without spin–orbit coupling, which lowers free atoms of Tl, Pb, Bi and Po, the cohesive energy is too high.", "The formation energy is relative to rhombohedral Bi, fcc Au and O₂ molecules.", "With spin–orbit coupling a gap in r²SCAN is usually too narrow, so it needn't be nearer the real one than the gap without."], "caution": "Some of these results are doubtful; see the notes after them.", "values": {"formation_energy_eV_per_atom": -0.727, "energy_above_hull_meV_per_atom": 140, "cohesive_energy_eV_per_atom": 3.57, "band_gap_eV": 0.71, "gap_is_direct": false, "least_direct_gap_eV": 1.86, "density_g_per_cm3": 9.87, "volume_Å3_per_atom": 18.42, "magnetic_order": "none", "formation_energy_with_spin_orbit_eV_per_atom": -0.593, "band_gap_with_spin_orbit_eV": 0.31, "least_direct_gap_with_spin_orbit_eV": 1.39, "dimensions_of_bonding": 3, "is_polar": false, "nearest_neighbours_Å": {"Au–O": 2.01, "Bi–O": 2.39}, "neighbours": {"Bi": "6 O at 2.39 Å [BiO₆ octahedron, angles 77 to 103°]", "Au": "2 O at 2.01 Å (180° apart)", "O": "1 Au at 2.01 Å and 3 Bi at 2.39 Å"}, "shortest_distances_of_other_pairs_Å": {"Bi–Au": 3.73, "Bi–Bi": 3.74, "Au–Au": 3.74}, "lowest_mixture_of_other_formulas": [{"formula": "Bi4Au2O9", "space_group": "Pbca", "share_of_atoms": 0.625, "formation_energy_eV_per_atom": -0.959, "structure_is_from": "the Materials Project"}, {"formula": "Bi2O3", "space_group": "P2_1/c", "share_of_atoms": 0.208, "formation_energy_eV_per_atom": -1.284, "structure_is_from": "the Materials Project"}, {"formula": "Au", "share_of_atoms": 0.167}], "energy_above_that_mixture_meV_per_atom": 140}, "structure": {"cell": {"a": 3.736, "c": 12.194}, "sites": [["Bi", "2a", 0, 0, 0], ["Au", "2c", "1/3", "2/3", 0.25], ["O", "4f", "1/3", "2/3", 0.085]], "relaxed_in": "r²SCAN", "before_relaxation": {"source": "a calculated one from the Alexandria database", "space_group": "P6_3/mmc", "cell": {"a": 3.763, "c": 12.386}, "sites": [["Bi", "2a", 0, 0, 0], ["Au", "2c", "1/3", "2/3", 0.25], ["O", "4f", "1/3", "2/3", 0.0851]]}}, "notes_on_the_results": {"notes": ["Through its 6 O, Bi shares edges with 6 Bi. That count leaves out Au.", "Another structure of this formula, one from the Materials Project in space group P2_1/m, lies 92 meV per atom below the crystal. That structure has a formation energy of −0.818 eV per atom and 17.5 Å³ per atom, and is listed with 8 atoms in its primitive cell. On its own mesh of k-points, that structure's gap is 1.5 eV in r²SCAN.", "No moments survive from a start with parallel spins.", "The band gap is indirect, from K to Γ. The least direct gap lies at a point near k = (0.45, 0, 0). Here k is in the reciprocal axes of the conventional cell.", "In our tests on compounds of Rh, Ir, Pd, Pt or Au with oxygen or a halogen, so narrow a gap in r²SCAN was typically 45 to 65% narrower than HSE06's, which may itself be too wide."]}, "run_times": {"relaxation_and_ground_state": ["The learned potential PET-MAD, first guess at the structure, which DFT may not use (8 atoms): 13 s on 4 vCPUs (AMD EPYC).", "r²SCAN single point, 4 runs (8 atoms): from 7 s (98 k-points) to 10 s (400 k-points) on 4 vCPUs (Intel Xeon), summing to 35 s.", "r²SCAN relaxation (8 atoms, 192 k-points, 6 steps): 12 s on 4 vCPUs (Intel Xeon).", "r²SCAN single point with band energies, 3 runs (8 atoms, 243 k-points): from 10 s (bands at 17 k-points) to 17 s (bands at 91 k-points) on 4 vCPUs (Intel Xeon), summing to 37 s.", "r²SCAN+SOC single point with band energies (8 atoms, 98 k-points, bands at 12 k-points): 15 s on 4 vCPUs (Intel Xeon).", "r²SCAN+SOC single point with band energies (8 atoms, 98 k-points, with a search for the band edges over many further k-points): 7 s on 16 vCPUs (Intel Xeon).", "Together these used 9.3 vCPU-minutes."]}}